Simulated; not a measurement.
{"material": "amorphous Ga₀.₈Al₀.₂O₀.₉₁N₀.₃₉ on 4H-SiC", "family": "amorphous insulators on GaN and silicon carbide", "design": {"channel": "4H-SiC", "host": "Ga", "guest": "Al", "share": 0.2, "nitrogen": 0.3}, "what": "one periodic stack of amorphous Ga₀.₈Al₀.₂O₀.₉₁N₀.₃₉ and 4H-SiC(0001), with two interfaces", "formula": "Al11Ga44C120H24N25O57Si120", "method": "Quenched from the melt with the learned potential PET-MAD, and partly relaxed in r²SCAN with the channel's inner planes held. The barriers use this stack's line-up, HSE06 edges for the channel, and dielectric-dependent PBE0 edges for the vibrating glass. The channel is two mirrored halves, whose backs are capped with hydrogen and face each other across a gap.", "check_against_measurements": {"summary": "Barriers for holes were compared with 18 photoemission values from three groups, mostly of simple oxides on GaN. A change of insulator within one group's values was 0.63 eV off, against 1.03 eV for predicting no change, but among the metal oxides alone it was hardly better than predicting no change. Barriers for electrons failed the same check (1.6 eV off, no better than no change), and oxynitrides, the interface's own dipole and the other properties are unchecked.", "properties": {"barrier for holes": {"bar": "missed, with an error in a change of 0.63 eV, where 0.5 was allowed and predicting no change gives 1.03", "least_change_taken_as_resolved": "0.65 eV"}}, "failed": {"barrier for electrons": "an error in a change of 1.63 eV, against a bar of 0.50 and 1.60 for predicting no change"}}, "known_limit": "Against 12 measured cases on GaN and SiC, ten of this method's conduction edges were within about 0.8 eV, as often high as low. MgO's was about 3 eV too low, and that of an oxide of Al and Ti 1.5 eV too high. So a change in the barrier for electrons between insulators was no better than predicting none.", "caveats": ["By our own rule, a cell is partly crystallised if its cations' strongest Bragg peak is over half a perfect crystal's. Glassy ones have 0.15 to 0.4 of it, and some lie between.", "The hybrid's gaps of these glasses can miss those of real films by about 2 eV either way. Silica's is 9.9 eV against a measured 8.9 (Afanas'ev and Stesmans, 2000), and MgO's barriers on GaN are 2.3 eV for holes and 0.1 for electrons, against a measured 1.2 and 2.8 (Supardan and colleagues, 2019)."], "quench_ps": 14.1, "partly_crystallised": false, "strongest_bragg_peak_of_the_cations": 0.165, "barriers_ev": {"electrons": -0.748, "holes": 1.516}, "r2scan_gap_at_one_k_point_ev": 2.127, "largest_force_left_ev_angstrom": 0.143, "structure_from_learned_potential": {"lattice_angstrom": [[9.228, 5.328, 0.0], [-9.228, 5.328, 0.0], [0.0, 0.0, 47.498]], "sites_fractional": [["Si", 0.9964, 0.5006, 0.5771], ["Si", 0.1656, 0.8362, 0.5754], ["Si", 0.0014, 0.0032, 0.5748], ["Si", 0.164, 0.3345, 0.5759], ["Si", 0.3307, 0.667, 0.5769], ["Si", 0.3316, 0.1728, 0.5773], ["Si", 0.5057, 0.5077, 0.5796], ["Si", 0.6678, 0.8373, 0.5778], ["Si", 0.4946, 0.999, 0.5768], ["Si", 0.662, 0.3326, 0.5784], ["Si", 0.8352, 0.669, 0.5784], ["Si", 0.8264, 0.1679, 0.5771], ["C", 0.1653, 0.668, 0.5635], ["C", 0.3306, 0.0043, 0.5633], ["C", 0.1661, 0.1704, 0.5628], ["C", 0.3344, 0.5016, 0.5647], ["C", 0.4989, 0.8325, 0.564], ["C", 0.4998, 0.3387, 0.5648], ["C", 0.6685, 0.6712, 0.5646], ["C", 0.8322, 0.0028, 0.5642], ["C", 0.6619, 0.1676, 0.5636], ["C", 0.8297, 0.4992, 0.5647], ["C", 0.9991, 0.8345, 0.5631], ["C", 0.9965, 0.3334, 0.5637], ["Si", 0.1666, 0.6668, 0.5239], ["Si", 0.333, 0.0012, 0.5239], ["Si", 0.1669, 0.1675, 0.5235], ["Si", 0.3342, 0.5005, 0.5244], ["Si", 0.4998, 0.8327, 0.5242], ["Si", 0.5003, 0.3347, 0.5246], ["Si", 0.6666, 0.6672, 0.5246], ["Si", 0.8325, 0.0001, 0.524], ["Si", 0.6658, 0.1672, 0.5241], ["Si", 0.8322, 0.4995, 0.5246], ["Si", 0.9996, 0.833, 0.5237], ["Si", 0.999, 0.3331, 0.524], ["C", 0.1667, 0.5, 0.5108], ["C", 0.3333, 0.8333, 0.5108], ["C", 0.1667, 1.0, 0.5108], ["C", 0.3333, 0.3333, 0.5108], ["C", 0.5, 0.6667, 0.5108], ["C", 0.5, 0.1667, 0.5108], ["C", 0.6667, 0.5, 0.5108], ["C", 0.8333, 0.8333, 0.5108], ["C", 0.6667, 1.0, 0.5108], ["C", 0.8333, 0.3333, 0.5108], ["C", 0.0, 0.6667, 0.5108], ["C", 0.0, 0.1667, 0.5108], ["Si", 0.1667, 0.5, 0.4709], ["Si", 0.3333, 0.8333, 0.4709], ["Si", 0.1667, 1.0, 0.4709], ["Si", 0.3333, 0.3333, 0.4709], ["Si", 0.5, 0.6667, 0.4709], ["Si", 0.5, 0.1667, 0.4709], ["Si", 0.6667, 0.5, 0.4709], ["Si", 0.8333, 0.8333, 0.4709], ["Si", 0.6667, 1.0, 0.4709], ["Si", 0.8333, 0.3333, 0.4709], ["Si", 0.0, 0.6667, 0.4709], ["Si", 0.0, 0.1667, 0.4709], ["C", 0.1667, 0.6667, 0.4577], ["C", 0.3333, 0.0, 0.4577], ["C", 0.1667, 0.1667, 0.4577], ["C", 0.3333, 0.5, 0.4577], ["C", 0.5, 0.8333, 0.4577], ["C", 0.5, 0.3333, 0.4577], ["C", 0.6667, 0.6667, 0.4577], ["C", 0.8333, 0.0, 0.4577], ["C", 0.6667, 0.1667, 0.4577], ["C", 0.8333, 0.5, 0.4577], ["C", 0.0, 0.8333, 0.4577], ["C", 0.0, 0.3333, 0.4577], ["Si", 0.1667, 0.6667, 0.4179], ["Si", 0.3333, 0.0, 0.4179], ["Si", 0.1667, 0.1667, 0.4179], ["Si", 0.3333, 0.5, 0.4179], ["Si", 0.5, 0.8333, 0.4179], ["Si", 0.5, 0.3333, 0.4179], ["Si", 0.6667, 0.6667, 0.4179], ["Si", 0.8333, 0.0, 0.4179], ["Si", 0.6667, 0.1667, 0.4179], ["Si", 0.8333, 0.5, 0.4179], ["Si", 0.0, 0.8333, 0.4179], ["Si", 0.0, 0.3333, 0.4179], ["C", 1.0, 0.5, 0.4048], ["C", 0.1667, 0.8333, 0.4048], ["C", 0.0, 0.0, 0.4048], ["C", 0.1667, 0.3333, 0.4048], ["C", 0.3333, 0.6667, 0.4048], ["C", 0.3333, 0.1667, 0.4048], ["C", 0.5, 0.5, 0.4048], ["C", 0.6667, 0.8333, 0.4048], ["C", 0.5, 1.0, 0.4048], ["C", 0.6667, 0.3333, 0.4048], ["C", 0.8333, 0.6667, 0.4048], ["C", 0.8333, 0.1667, 0.4048], ["Si", 1.0, 0.5, 0.3649], ["Si", 0.1667, 0.8333, 0.3649], ["Si", 0.0, 0.0, 0.3649], ["Si", 0.1667, 0.3333, 0.3649], ["Si", 0.3333, 0.6667, 0.3649], ["Si", 0.3333, 0.1667, 0.3649], ["Si", 0.5, 0.5, 0.3649], ["Si", 0.6667, 0.8333, 0.3649], ["Si", 0.5, 1.0, 0.3649], ["Si", 0.6667, 0.3333, 0.3649], ["Si", 0.8333, 0.6667, 0.3649], ["Si", 0.8333, 0.1667, 0.3649], ["C", 0.1667, 0.6667, 0.3516], ["C", 0.3333, 0.0, 0.3516], ["C", 0.1667, 0.1667, 0.3516], ["C", 0.3333, 0.5, 0.3516], ["C", 0.5, 0.8333, 0.3516], ["C", 0.5, 0.3333, 0.3516], ["C", 0.6667, 0.6667, 0.3516], ["C", 0.8333, 0.0, 0.3516], ["C", 0.6667, 0.1667, 0.3516], ["C", 0.8333, 0.5, 0.3516], ["C", 0.0, 0.8333, 0.3516], ["C", 0.0, 0.3333, 0.3516], ["H", 0.1667, 0.6667, 0.3291], ["H", 0.3333, 0.0, 0.3291], ["H", 0.1667, 0.1667, 0.3291], ["H", 0.3333, 0.5, 0.3291], ["H", 0.5, 0.8333, 0.3291], ["H", 0.5, 0.3333, 0.3291], ["H", 0.6667, 0.6667, 0.3291], ["H", 0.8333, 0.0, 0.3291], ["H", 0.6667, 0.1667, 0.3291], ["H", 0.8333, 0.5, 0.3291], ["H", 0.0, 0.8333, 0.3291], ["H", 0.0, 0.3333, 0.3291], ["Si", 0.0049, 0.504, 0.9987], ["Si", 0.1742, 0.8361, 1.0], ["Si", 0.0027, 0.0034, 0.0], ["Si", 0.1661, 0.3341, 0.9976], ["Si", 0.3371, 0.669, 0.0011], ["Si", 0.3366, 0.1698, 0.9989], ["Si", 0.5059, 0.5032, 0.9987], ["Si", 0.6702, 0.8375, 0.001], ["Si", 0.5036, 0.0042, 0.0018], ["Si", 0.671, 0.3387, 0.9996], ["Si", 0.841, 0.6729, 0.0], ["Si", 0.8399, 0.1741, 0.0017], ["C", 0.1712, 0.6698, 0.0134], ["C", 0.3369, 0.0033, 0.0134], ["C", 0.1698, 0.1703, 0.0124], ["C", 0.3364, 0.501, 0.012], ["C", 0.5029, 0.8361, 0.0139], ["C", 0.5027, 0.3361, 0.0128], ["C", 0.6725, 0.6717, 0.0131], ["C", 0.8357, 0.0038, 0.0135], ["C", 0.6703, 0.171, 0.0134], ["C", 0.8381, 0.5048, 0.013], ["C", 0.0068, 0.8372, 0.013], ["C", 0.0043, 0.3383, 0.0136], ["Si", 0.167, 0.6669, 0.053], ["Si", 0.3335, 0.0005, 0.0531], ["Si", 0.1675, 0.1678, 0.0524], ["Si", 0.3335, 0.4994, 0.0523], ["Si", 0.5002, 0.8335, 0.0535], ["Si", 0.5002, 0.3339, 0.0525], ["Si", 0.6677, 0.6672, 0.0529], ["Si", 0.8338, 0.0005, 0.0532], ["Si", 0.6673, 0.1679, 0.0532], ["Si", 0.8342, 0.5009, 0.0527], ["Si", 0.0012, 0.8337, 0.0529], ["Si", 0.0011, 0.3345, 0.0529], ["C", 0.1667, 0.5, 0.0661], ["C", 0.3333, 0.8333, 0.0661], ["C", 0.1667, 1.0, 0.0661], ["C", 0.3333, 0.3333, 0.0661], ["C", 0.5, 0.6667, 0.0661], ["C", 0.5, 0.1667, 0.0661], ["C", 0.6667, 0.5, 0.0661], ["C", 0.8333, 0.8333, 0.0661], ["C", 0.6667, 1.0, 0.0661], ["C", 0.8333, 0.3333, 0.0661], ["C", 0.0, 0.6667, 0.0661], ["C", 0.0, 0.1667, 0.0661], ["Si", 0.1667, 0.5, 0.106], ["Si", 0.3333, 0.8333, 0.106], ["Si", 0.1667, 1.0, 0.106], ["Si", 0.3333, 0.3333, 0.106], ["Si", 0.5, 0.6667, 0.106], ["Si", 0.5, 0.1667, 0.106], ["Si", 0.6667, 0.5, 0.106], ["Si", 0.8333, 0.8333, 0.106], ["Si", 0.6667, 1.0, 0.106], ["Si", 0.8333, 0.3333, 0.106], ["Si", 0.0, 0.6667, 0.106], ["Si", 0.0, 0.1667, 0.106], ["C", 0.1667, 0.6667, 0.1193], ["C", 0.3333, 0.0, 0.1193], ["C", 0.1667, 0.1667, 0.1193], ["C", 0.3333, 0.5, 0.1193], ["C", 0.5, 0.8333, 0.1193], ["C", 0.5, 0.3333, 0.1193], ["C", 0.6667, 0.6667, 0.1193], ["C", 0.8333, 0.0, 0.1193], ["C", 0.6667, 0.1667, 0.1193], ["C", 0.8333, 0.5, 0.1193], ["C", 0.0, 0.8333, 0.1193], ["C", 0.0, 0.3333, 0.1193], ["Si", 0.1667, 0.6667, 0.159], ["Si", 0.3333, 0.0, 0.159], ["Si", 0.1667, 0.1667, 0.159], ["Si", 0.3333, 0.5, 0.159], ["Si", 0.5, 0.8333, 0.159], ["Si", 0.5, 0.3333, 0.159], ["Si", 0.6667, 0.6667, 0.159], ["Si", 0.8333, 0.0, 0.159], ["Si", 0.6667, 0.1667, 0.159], ["Si", 0.8333, 0.5, 0.159], ["Si", 0.0, 0.8333, 0.159], ["Si", 0.0, 0.3333, 0.159], ["C", 1.0, 0.5, 0.1722], ["C", 0.1667, 0.8333, 0.1722], ["C", 0.0, 0.0, 0.1722], ["C", 0.1667, 0.3333, 0.1722], ["C", 0.3333, 0.6667, 0.1722], ["C", 0.3333, 0.1667, 0.1722], ["C", 0.5, 0.5, 0.1722], ["C", 0.6667, 0.8333, 0.1722], ["C", 0.5, 1.0, 0.1722], ["C", 0.6667, 0.3333, 0.1722], ["C", 0.8333, 0.6667, 0.1722], ["C", 0.8333, 0.1667, 0.1722], ["Si", 1.0, 0.5, 0.212], ["Si", 0.1667, 0.8333, 0.212], ["Si", 0.0, 0.0, 0.212], ["Si", 0.1667, 0.3333, 0.212], ["Si", 0.3333, 0.6667, 0.212], ["Si", 0.3333, 0.1667, 0.212], ["Si", 0.5, 0.5, 0.212], ["Si", 0.6667, 0.8333, 0.212], ["Si", 0.5, 1.0, 0.212], ["Si", 0.6667, 0.3333, 0.212], ["Si", 0.8333, 0.6667, 0.212], ["Si", 0.8333, 0.1667, 0.212], ["C", 0.1667, 0.6667, 0.2253], ["C", 0.3333, 0.0, 0.2253], ["C", 0.1667, 0.1667, 0.2253], ["C", 0.3333, 0.5, 0.2253], ["C", 0.5, 0.8333, 0.2253], ["C", 0.5, 0.3333, 0.2253], ["C", 0.6667, 0.6667, 0.2253], ["C", 0.8333, 0.0, 0.2253], ["C", 0.6667, 0.1667, 0.2253], ["C", 0.8333, 0.5, 0.2253], ["C", 0.0, 0.8333, 0.2253], ["C", 0.0, 0.3333, 0.2253], ["H", 0.1667, 0.6667, 0.2478], ["H", 0.3333, 0.0, 0.2478], ["H", 0.1667, 0.1667, 0.2478], ["H", 0.3333, 0.5, 0.2478], ["H", 0.5, 0.8333, 0.2478], ["H", 0.5, 0.3333, 0.2478], ["H", 0.6667, 0.6667, 0.2478], ["H", 0.8333, 0.0, 0.2478], ["H", 0.6667, 0.1667, 0.2478], ["H", 0.8333, 0.5, 0.2478], ["H", 0.0, 0.8333, 0.2478], ["H", 0.0, 0.3333, 0.2478], ["Ga", 0.3672, 0.6921, 0.8856], ["Ga", 0.7914, 0.0193, 0.6371], ["O", 0.3881, 0.0393, 0.9091], ["O", 0.4382, 0.7058, 0.7537], ["O", 0.8721, 0.8173, 0.8249], ["Ga", 0.3499, 0.011, 0.9472], ["Ga", 0.5068, 0.8828, 0.6806], ["Ga", 0.0003, 0.3428, 0.9453], ["O", 0.1342, 0.9882, 0.6563], ["Al", 0.1818, 0.6638, 0.9484], ["Ga", 0.4529, 0.3984, 0.7983], ["N", 0.6922, 0.0395, 0.9128], ["Ga", 0.5111, 0.7375, 0.7898], ["Al", 0.7252, 0.6515, 0.6413], ["N", 0.308, 0.8351, 0.6659], ["O", 0.1097, 0.1705, 0.6993], ["N", 0.5289, 0.5192, 0.963], ["O", 0.6578, 0.0406, 0.6599], ["O", 0.3519, 0.5177, 0.8613], ["Ga", 0.5559, 0.058, 0.8921], ["N", 0.4358, 0.287, 0.8314], ["O", 0.1293, 0.475, 0.6633], ["Ga", 0.5594, 0.199, 0.8335], ["Ga", 0.4857, 0.3461, 0.6384], ["Al", 0.2982, 0.2626, 0.6958], ["O", 0.888, 0.4931, 0.7567], ["O", 0.5101, 0.8774, 0.8718], ["N", 0.5261, 0.527, 0.6167], ["Ga", 0.2892, 0.8142, 0.8293], ["N", 0.4769, 0.9833, 0.6117], ["Ga", 0.045, 0.5226, 0.8883], ["Ga", 0.848, 0.3641, 0.7249], ["N", 0.5857, 0.6116, 0.7973], ["Ga", 0.9254, 0.9632, 0.8537], ["Ga", 0.1824, 0.9928, 0.7323], ["N", 0.9934, 0.324, 0.7173], ["O", 0.847, 0.6775, 0.9643], ["O", 0.1668, 0.836, 0.6109], ["O", 0.592, 0.3881, 0.7732], ["Ga", 0.499, 0.6599, 0.9481], ["O", 0.8401, 0.1775, 0.9666], ["Ga", 0.6039, 0.1418, 0.6329], ["N", 0.6652, 0.2284, 0.8687], ["O", 0.2294, 0.6844, 0.8591], ["N", 0.5214, 0.971, 0.7188], ["N", 0.334, 0.1123, 0.7066], ["Ga", 0.1548, 0.1779, 0.6339], ["Al", 0.675, 0.0194, 0.7448], ["O", 0.3215, 0.1927, 0.6115], ["O", 0.3769, 0.0109, 0.8319], ["Ga", 0.8445, 0.2536, 0.8481], ["O", 0.8569, 0.0849, 0.8383], ["Al", 0.1268, 0.1775, 0.7847], ["O", 0.7197, 0.5201, 0.9144], ["Ga", 0.0222, 0.6749, 0.7423], ["O", 0.5087, 0.0077, 0.9664], ["Al", 0.319, 0.8326, 0.6269], ["O", 0.4206, 0.4273, 0.7116], ["O", 0.9867, 0.9878, 0.9663], ["Ga", 0.2348, 0.0899, 0.8965], ["O", 0.346, 0.6931, 0.8112], ["O", 0.8119, 0.536, 0.8112], ["O", 0.1594, 0.3379, 0.6113], ["O", 0.7289, 0.2019, 0.7543], ["O", 0.9596, 0.1674, 0.7802], ["Ga", 0.7151, 0.4173, 0.8808], ["O", 0.6395, 0.9371, 0.7815], ["O", 0.1256, 0.027, 0.8024], ["O", 0.3379, 0.156, 0.9649], ["O", 0.3434, 0.6772, 0.9653], ["Ga", 0.2615, 0.1028, 0.8317], ["O", 0.8526, 0.8237, 0.659], ["N", 0.9707, 0.1243, 0.6556], ["O", 0.2118, 0.6452, 0.9122], ["Al", 0.0027, 0.8325, 0.7994], ["O", 0.1471, 0.3256, 0.9637], ["Ga", 0.7105, 0.6233, 0.8279], ["O", 0.4832, 0.1769, 0.6569], ["Ga", 0.6662, 0.8759, 0.8943], ["O", 0.8012, 0.1587, 0.6113], ["Ga", 0.8008, 0.6765, 0.8872], ["O", 0.5317, 0.7299, 0.6683], ["Ga", 0.0204, 0.2811, 0.6812], ["Ga", 0.4616, 0.6128, 0.7212], ["Al", 0.9917, 0.9869, 0.6794], ["Al", 0.686, 0.5066, 0.95], ["O", 0.0072, 0.4962, 0.611], ["Ga", 0.6292, 0.4811, 0.7029], ["Ga", 0.99, 0.1637, 0.7352], ["O", 0.6339, 0.503, 0.6642], ["Ga", 0.2235, 0.5215, 0.8358], ["Ga", 0.3527, 0.8115, 0.7369], ["N", 0.814, 0.9917, 0.729], ["O", 0.261, 0.3467, 0.7966], ["Ga", 0.529, 0.1557, 0.7133], ["O", 0.655, 0.8439, 0.9657], ["N", 0.0219, 0.4335, 0.8453], ["N", 0.8199, 0.8557, 0.8843], ["N", 0.1833, 0.8336, 0.9622], ["Ga", 0.1727, 0.6421, 0.6855], ["O", 0.145, 0.1291, 0.7505], ["O", 0.0135, 0.6083, 0.7059], ["Ga", 0.7902, 0.0957, 0.8003], ["O", 0.0973, 0.934, 0.9144], ["Ga", 0.4854, 0.671, 0.6317], ["O", 0.0981, 0.7537, 0.8164], ["O", 0.5091, 0.6984, 0.9109], ["N", 0.0224, 0.5113, 0.9632], ["O", 0.6419, 0.3171, 0.6133], ["Ga", 0.6811, 0.0216, 0.9498], ["Ga", 0.8308, 0.8318, 0.73], ["N", 0.2018, 0.8398, 0.7501], ["N", 0.317, 0.661, 0.6147], ["Ga", 0.0238, 0.8608, 0.9483], ["Ga", 0.9648, 0.5776, 0.8358], ["O", 0.1292, 0.0478, 0.8603], ["N", 0.6368, 0.5331, 0.8629], ["O", 0.6702, 0.8425, 0.6137], ["O", 0.3099, 0.2994, 0.6591], ["N", 0.6655, 0.6428, 0.7279], ["O", 0.0048, 0.8902, 0.7106], ["O", 0.9032, 0.7578, 0.7659], ["O", 0.326, 0.669, 0.7086], ["O", 0.0164, 0.0106, 0.6093], ["Ga", 0.6954, 0.5918, 0.7658], ["Al", 0.1475, 0.487, 0.6267], ["Ga", 0.3106, 0.0162, 0.6708], ["Ga", 0.7472, 0.3514, 0.7817], ["N", 0.8525, 0.6808, 0.6136], ["Ga", 0.0044, 0.8471, 0.6292], ["O", 0.978, 0.3524, 0.9076], ["O", 0.6775, 0.3542, 0.9656], ["N", 0.6762, 0.3396, 0.7096], ["Al", 0.4373, 0.4073, 0.8643], ["N", 0.9139, 0.5845, 0.8745], ["N", 0.7264, 0.2274, 0.8126], ["O", 0.3612, 0.2763, 0.8901]]}, "structure_after_r2scan": {"lattice_angstrom": [[9.228, 5.328, 0.0], [-9.228, 5.328, 0.0], [0.0, 0.0, 47.498]], "sites_fractional": [["Si", 0.9956, 0.4957, 0.577], ["Si", 0.1646, 0.8311, 0.575], ["Si", 0.0004, 0.9971, 0.5745], ["Si", 0.1621, 0.3283, 0.5757], ["Si", 0.3295, 0.6606, 0.5769], ["Si", 0.3303, 0.1676, 0.5767], ["Si", 0.5048, 0.5018, 0.5794], ["Si", 0.6655, 0.8312, 0.5777], ["Si", 0.4924, 0.9925, 0.5767], ["Si", 0.6604, 0.3264, 0.5781], ["Si", 0.8347, 0.6627, 0.5777], ["Si", 0.8252, 0.1631, 0.577], ["C", 0.1647, 0.6635, 0.5635], ["C", 0.3297, 0.9999, 0.5632], ["C", 0.1644, 0.1653, 0.5626], ["C", 0.333, 0.496, 0.5648], ["C", 0.4974, 0.8272, 0.5639], ["C", 0.499, 0.3339, 0.5645], ["C", 0.6674, 0.6663, 0.5645], ["C", 0.8312, 0.998, 0.5644], ["C", 0.6605, 0.1621, 0.5636], ["C", 0.8286, 0.4936, 0.5644], ["C", 0.9983, 0.8296, 0.5627], ["C", 0.9954, 0.3288, 0.5636], ["Si", 0.1665, 0.6661, 0.5238], ["Si", 0.3328, 0.0005, 0.5238], ["Si", 0.1666, 0.1667, 0.5234], ["Si", 0.334, 0.4996, 0.5244], ["Si", 0.4995, 0.8318, 0.5241], ["Si", 0.5002, 0.334, 0.5245], ["Si", 0.6665, 0.6664, 0.5245], ["Si", 0.8324, 0.9994, 0.5241], ["Si", 0.6655, 0.1663, 0.5241], ["Si", 0.832, 0.4983, 0.5244], ["Si", 0.9996, 0.8323, 0.5235], ["Si", 0.9986, 0.3322, 0.524], ["C", 0.1667, 0.5, 0.5108], ["C", 0.3333, 0.8333, 0.5108], ["C", 0.1667, 1.0, 0.5108], ["C", 0.3333, 0.3333, 0.5108], ["C", 0.5, 0.6667, 0.5108], ["C", 0.5, 0.1667, 0.5108], ["C", 0.6667, 0.5, 0.5108], ["C", 0.8333, 0.8333, 0.5108], ["C", 0.6667, 1.0, 0.5108], ["C", 0.8333, 0.3333, 0.5108], ["C", 0.0, 0.6667, 0.5108], ["C", 0.0, 0.1667, 0.5108], ["Si", 0.1667, 0.5, 0.4709], ["Si", 0.3333, 0.8333, 0.4709], ["Si", 0.1667, 1.0, 0.4709], ["Si", 0.3333, 0.3333, 0.4709], ["Si", 0.5, 0.6667, 0.4709], ["Si", 0.5, 0.1667, 0.4709], ["Si", 0.6667, 0.5, 0.4709], ["Si", 0.8333, 0.8333, 0.4709], ["Si", 0.6667, 1.0, 0.4709], ["Si", 0.8333, 0.3333, 0.4709], ["Si", 0.0, 0.6667, 0.4709], ["Si", 0.0, 0.1667, 0.4709], ["C", 0.1667, 0.6667, 0.4577], ["C", 0.3333, 0.0, 0.4577], ["C", 0.1667, 0.1667, 0.4577], ["C", 0.3333, 0.5, 0.4577], ["C", 0.5, 0.8333, 0.4577], ["C", 0.5, 0.3333, 0.4577], ["C", 0.6667, 0.6667, 0.4577], ["C", 0.8333, 0.0, 0.4577], ["C", 0.6667, 0.1667, 0.4577], ["C", 0.8333, 0.5, 0.4577], ["C", 0.0, 0.8333, 0.4577], ["C", 0.0, 0.3333, 0.4577], ["Si", 0.1667, 0.6667, 0.4179], ["Si", 0.3333, 0.0, 0.4179], ["Si", 0.1667, 0.1667, 0.4179], ["Si", 0.3333, 0.5, 0.4179], ["Si", 0.5, 0.8333, 0.4179], ["Si", 0.5, 0.3333, 0.4179], ["Si", 0.6667, 0.6667, 0.4179], ["Si", 0.8333, 0.0, 0.4179], ["Si", 0.6667, 0.1667, 0.4179], ["Si", 0.8333, 0.5, 0.4179], ["Si", 0.0, 0.8333, 0.4179], ["Si", 0.0, 0.3333, 0.4179], ["C", 1.0, 0.5, 0.4048], ["C", 0.1667, 0.8333, 0.4048], ["C", 0.0, 0.0, 0.4048], ["C", 0.1667, 0.3333, 0.4048], ["C", 0.3333, 0.6667, 0.4048], ["C", 0.3333, 0.1667, 0.4048], ["C", 0.5, 0.5, 0.4048], ["C", 0.6667, 0.8333, 0.4048], ["C", 0.5, 1.0, 0.4048], ["C", 0.6667, 0.3333, 0.4048], ["C", 0.8333, 0.6667, 0.4048], ["C", 0.8333, 0.1667, 0.4048], ["Si", 1.0, 0.5, 0.3649], ["Si", 0.1667, 0.8333, 0.3649], ["Si", 0.0, 0.0, 0.3649], ["Si", 0.1667, 0.3333, 0.3649], ["Si", 0.3333, 0.6667, 0.3649], ["Si", 0.3333, 0.1667, 0.3649], ["Si", 0.5, 0.5, 0.3649], ["Si", 0.6667, 0.8333, 0.3649], ["Si", 0.5, 1.0, 0.3649], ["Si", 0.6667, 0.3333, 0.3649], ["Si", 0.8333, 0.6667, 0.3649], ["Si", 0.8333, 0.1667, 0.3649], ["C", 0.1667, 0.6667, 0.3516], ["C", 0.3333, 0.0, 0.3516], ["C", 0.1667, 0.1667, 0.3516], ["C", 0.3333, 0.5, 0.3516], ["C", 0.5, 0.8333, 0.3516], ["C", 0.5, 0.3333, 0.3516], ["C", 0.6667, 0.6667, 0.3516], ["C", 0.8333, 0.0, 0.3516], ["C", 0.6667, 0.1667, 0.3516], ["C", 0.8333, 0.5, 0.3516], ["C", 0.0, 0.8333, 0.3516], ["C", 0.0, 0.3333, 0.3516], ["H", 0.1667, 0.6667, 0.3291], ["H", 0.3333, 0.0, 0.3291], ["H", 0.1667, 0.1667, 0.3291], ["H", 0.3333, 0.5, 0.3291], ["H", 0.5, 0.8333, 0.3291], ["H", 0.5, 0.3333, 0.3291], ["H", 0.6667, 0.6667, 0.3291], ["H", 0.8333, 0.0, 0.3291], ["H", 0.6667, 0.1667, 0.3291], ["H", 0.8333, 0.5, 0.3291], ["H", 0.0, 0.8333, 0.3291], ["H", 0.0, 0.3333, 0.3291], ["Si", 0.0015, 0.5017, 0.9993], ["Si", 0.1715, 0.836, 0.0007], ["Si", 0.0006, 0.0022, 0.9999], ["Si", 0.165, 0.3331, 0.9981], ["Si", 0.3348, 0.6679, 0.0014], ["Si", 0.3353, 0.1688, 0.9989], ["Si", 0.5035, 0.5025, 0.9986], ["Si", 0.6683, 0.8362, 0.001], ["Si", 0.5027, 0.0032, 0.0019], ["Si", 0.6688, 0.3378, 0.9996], ["Si", 0.8382, 0.671, 0.9999], ["Si", 0.8382, 0.1729, 0.002], ["C", 0.1689, 0.6689, 0.0135], ["C", 0.336, 0.0027, 0.0135], ["C", 0.1684, 0.1688, 0.0123], ["C", 0.3348, 0.5005, 0.0121], ["C", 0.5013, 0.835, 0.0139], ["C", 0.5008, 0.3353, 0.0127], ["C", 0.6704, 0.6704, 0.013], ["C", 0.8343, 0.0028, 0.0134], ["C", 0.669, 0.1704, 0.0134], ["C", 0.8357, 0.5035, 0.0131], ["C", 0.0038, 0.836, 0.0131], ["C", 0.0028, 0.3369, 0.0138], ["Si", 0.1667, 0.6667, 0.0531], ["Si", 0.3335, 0.0004, 0.0532], ["Si", 0.1672, 0.1674, 0.0524], ["Si", 0.3333, 0.4992, 0.0524], ["Si", 0.5, 0.8333, 0.0535], ["Si", 0.4998, 0.3338, 0.0525], ["Si", 0.6674, 0.6671, 0.0528], ["Si", 0.8336, 0.0003, 0.0532], ["Si", 0.667, 0.1678, 0.0532], ["Si", 0.8337, 0.5006, 0.0527], ["Si", 0.0006, 0.8334, 0.0529], ["Si", 0.0007, 0.3341, 0.0531], ["C", 0.1667, 0.5, 0.0661], ["C", 0.3333, 0.8333, 0.0661], ["C", 0.1667, 1.0, 0.0661], ["C", 0.3333, 0.3333, 0.0661], ["C", 0.5, 0.6667, 0.0661], ["C", 0.5, 0.1667, 0.0661], ["C", 0.6667, 0.5, 0.0661], ["C", 0.8333, 0.8333, 0.0661], ["C", 0.6667, 1.0, 0.0661], ["C", 0.8333, 0.3333, 0.0661], ["C", 0.0, 0.6667, 0.0661], ["C", 0.0, 0.1667, 0.0661], ["Si", 0.1667, 0.5, 0.106], ["Si", 0.3333, 0.8333, 0.106], ["Si", 0.1667, 1.0, 0.106], ["Si", 0.3333, 0.3333, 0.106], ["Si", 0.5, 0.6667, 0.106], ["Si", 0.5, 0.1667, 0.106], ["Si", 0.6667, 0.5, 0.106], ["Si", 0.8333, 0.8333, 0.106], ["Si", 0.6667, 1.0, 0.106], ["Si", 0.8333, 0.3333, 0.106], ["Si", 0.0, 0.6667, 0.106], ["Si", 0.0, 0.1667, 0.106], ["C", 0.1667, 0.6667, 0.1193], ["C", 0.3333, 0.0, 0.1193], ["C", 0.1667, 0.1667, 0.1193], ["C", 0.3333, 0.5, 0.1193], ["C", 0.5, 0.8333, 0.1193], ["C", 0.5, 0.3333, 0.1193], ["C", 0.6667, 0.6667, 0.1193], ["C", 0.8333, 0.0, 0.1193], ["C", 0.6667, 0.1667, 0.1193], ["C", 0.8333, 0.5, 0.1193], ["C", 0.0, 0.8333, 0.1193], ["C", 0.0, 0.3333, 0.1193], ["Si", 0.1667, 0.6667, 0.159], ["Si", 0.3333, 0.0, 0.159], ["Si", 0.1667, 0.1667, 0.159], ["Si", 0.3333, 0.5, 0.159], ["Si", 0.5, 0.8333, 0.159], ["Si", 0.5, 0.3333, 0.159], ["Si", 0.6667, 0.6667, 0.159], ["Si", 0.8333, 0.0, 0.159], ["Si", 0.6667, 0.1667, 0.159], ["Si", 0.8333, 0.5, 0.159], ["Si", 0.0, 0.8333, 0.159], ["Si", 0.0, 0.3333, 0.159], ["C", 1.0, 0.5, 0.1722], ["C", 0.1667, 0.8333, 0.1722], ["C", 0.0, 0.0, 0.1722], ["C", 0.1667, 0.3333, 0.1722], ["C", 0.3333, 0.6667, 0.1722], ["C", 0.3333, 0.1667, 0.1722], ["C", 0.5, 0.5, 0.1722], ["C", 0.6667, 0.8333, 0.1722], ["C", 0.5, 1.0, 0.1722], ["C", 0.6667, 0.3333, 0.1722], ["C", 0.8333, 0.6667, 0.1722], ["C", 0.8333, 0.1667, 0.1722], ["Si", 1.0, 0.5, 0.212], ["Si", 0.1667, 0.8333, 0.212], ["Si", 0.0, 0.0, 0.212], ["Si", 0.1667, 0.3333, 0.212], ["Si", 0.3333, 0.6667, 0.212], ["Si", 0.3333, 0.1667, 0.212], ["Si", 0.5, 0.5, 0.212], ["Si", 0.6667, 0.8333, 0.212], ["Si", 0.5, 1.0, 0.212], ["Si", 0.6667, 0.3333, 0.212], ["Si", 0.8333, 0.6667, 0.212], ["Si", 0.8333, 0.1667, 0.212], ["C", 0.1667, 0.6667, 0.2253], ["C", 0.3333, 0.0, 0.2253], ["C", 0.1667, 0.1667, 0.2253], ["C", 0.3333, 0.5, 0.2253], ["C", 0.5, 0.8333, 0.2253], ["C", 0.5, 0.3333, 0.2253], ["C", 0.6667, 0.6667, 0.2253], ["C", 0.8333, 0.0, 0.2253], ["C", 0.6667, 0.1667, 0.2253], ["C", 0.8333, 0.5, 0.2253], ["C", 0.0, 0.8333, 0.2253], ["C", 0.0, 0.3333, 0.2253], ["H", 0.1667, 0.6667, 0.2478], ["H", 0.3333, 0.0, 0.2478], ["H", 0.1667, 0.1667, 0.2478], ["H", 0.3333, 0.5, 0.2478], ["H", 0.5, 0.8333, 0.2478], ["H", 0.5, 0.3333, 0.2478], ["H", 0.6667, 0.6667, 0.2478], ["H", 0.8333, 0.0, 0.2478], ["H", 0.6667, 0.1667, 0.2478], ["H", 0.8333, 0.5, 0.2478], ["H", 0.0, 0.8333, 0.2478], ["H", 0.0, 0.3333, 0.2478], ["Ga", 0.3605, 0.7438, 0.8914], ["Ga", 0.7903, 0.0078, 0.6358], ["O", 0.3827, 0.0133, 0.9096], ["O", 0.475, 0.7383, 0.751], ["O", 0.8538, 0.8154, 0.8239], ["Ga", 0.3481, 0.0077, 0.948], ["Ga", 0.5042, 0.8735, 0.6791], ["Ga", 0.0002, 0.341, 0.9464], ["O", 0.134, 0.9707, 0.6561], ["Al", 0.1732, 0.6641, 0.9502], ["Ga", 0.4443, 0.3708, 0.7964], ["N", 0.7003, 0.045, 0.9132], ["Ga", 0.4989, 0.7116, 0.7892], ["Al", 0.7249, 0.6303, 0.6401], ["N", 0.3004, 0.8146, 0.6658], ["O", 0.1036, 0.1476, 0.6983], ["N", 0.5249, 0.5189, 0.9626], ["O", 0.654, 0.023, 0.6585], ["O", 0.3266, 0.4434, 0.8503], ["Ga", 0.5667, 0.0714, 0.8931], ["N", 0.4313, 0.2562, 0.8282], ["O", 0.1213, 0.4549, 0.6632], ["Ga", 0.5573, 0.1763, 0.8312], ["Ga", 0.4801, 0.33, 0.6378], ["Al", 0.2921, 0.2396, 0.6956], ["O", 0.8829, 0.4536, 0.756], ["O", 0.5136, 0.894, 0.8722], ["N", 0.5273, 0.5181, 0.6168], ["Ga", 0.2901, 0.795, 0.8277], ["N", 0.4724, 0.9711, 0.6117], ["Ga", 0.0374, 0.5172, 0.8892], ["Ga", 0.8619, 0.3752, 0.7176], ["N", 0.5711, 0.5844, 0.7953], ["Ga", 0.9233, 0.9533, 0.8536], ["Ga", 0.1685, 0.9634, 0.7308], ["N", 0.9684, 0.2855, 0.7159], ["O", 0.8431, 0.6742, 0.964], ["O", 0.1653, 0.8264, 0.6104], ["O", 0.5927, 0.3698, 0.7722], ["Ga", 0.4929, 0.6591, 0.9483], ["O", 0.8387, 0.1767, 0.9669], ["Ga", 0.6011, 0.1305, 0.6322], ["N", 0.6675, 0.2256, 0.8669], ["O", 0.2449, 0.6749, 0.8598], ["N", 0.5026, 0.9384, 0.7158], ["N", 0.3328, 0.0936, 0.7081], ["Ga", 0.1526, 0.1645, 0.6331], ["Al", 0.628, 0.9483, 0.7468], ["O", 0.3207, 0.1865, 0.6109], ["O", 0.3778, 0.9896, 0.8301], ["Ga", 0.845, 0.2506, 0.8466], ["O", 0.8614, 0.0825, 0.8396], ["Al", 0.111, 0.1387, 0.7823], ["O", 0.707, 0.5101, 0.9137], ["Ga", 0.0072, 0.6448, 0.7445], ["O", 0.5081, 0.0061, 0.9664], ["Al", 0.3142, 0.82, 0.6266], ["O", 0.4163, 0.409, 0.7092], ["O", 0.9841, 0.9853, 0.9661], ["Ga", 0.2324, 0.0674, 0.8943], ["O", 0.3296, 0.6643, 0.8092], ["O", 0.8372, 0.5785, 0.8101], ["O", 0.1559, 0.3272, 0.6112], ["O", 0.6399, 0.1281, 0.7537], ["O", 0.9496, 0.1473, 0.7797], ["Ga", 0.7098, 0.41, 0.8796], ["O", 0.6341, 0.9111, 0.7869], ["O", 0.1095, 0.9914, 0.8011], ["O", 0.3373, 0.1544, 0.9648], ["O", 0.3374, 0.6754, 0.9655], ["Ga", 0.2538, 0.0726, 0.8284], ["O", 0.8452, 0.8058, 0.6579], ["N", 0.9681, 0.1056, 0.6544], ["O", 0.1956, 0.6606, 0.9135], ["Al", 0.9737, 0.788, 0.8007], ["O", 0.148, 0.3262, 0.9642], ["Ga", 0.698, 0.6165, 0.8268], ["O", 0.4774, 0.1605, 0.6561], ["Ga", 0.6643, 0.8781, 0.8943], ["O", 0.7979, 0.151, 0.6113], ["Ga", 0.7862, 0.6646, 0.8864], ["O", 0.5123, 0.7019, 0.6713], ["Ga", 0.0183, 0.2563, 0.6808], ["Ga", 0.4674, 0.6046, 0.7123], ["Al", 0.9888, 0.9669, 0.6779], ["Al", 0.6808, 0.5039, 0.9497], ["O", 0.0078, 0.49, 0.6109], ["Ga", 0.6192, 0.4544, 0.7018], ["Ga", 0.9579, 0.1293, 0.7358], ["O", 0.6317, 0.4842, 0.6632], ["Ga", 0.2158, 0.5057, 0.8374], ["Ga", 0.3369, 0.7846, 0.7343], ["N", 0.7873, 0.9546, 0.7312], ["O", 0.2585, 0.3058, 0.7883], ["Ga", 0.5333, 0.1329, 0.7189], ["O", 0.6519, 0.8418, 0.9656], ["N", 0.0174, 0.4321, 0.8464], ["N", 0.8081, 0.8444, 0.8836], ["N", 0.1791, 0.8344, 0.9631], ["Ga", 0.1677, 0.6209, 0.6852], ["O", 0.1027, 0.0751, 0.7487], ["O", 0.0009, 0.577, 0.7064], ["Ga", 0.7872, 0.0721, 0.802], ["O", 0.088, 0.9252, 0.9136], ["Ga", 0.4831, 0.657, 0.6322], ["O", 0.1015, 0.746, 0.8184], ["O", 0.494, 0.7098, 0.9115], ["N", 0.0164, 0.5074, 0.9637], ["O", 0.6373, 0.3064, 0.6129], ["Ga", 0.681, 0.0202, 0.9502], ["Ga", 0.8241, 0.8077, 0.7284], ["N", 0.1879, 0.8099, 0.7482], ["N", 0.3159, 0.6497, 0.6151], ["Ga", 0.0204, 0.8583, 0.9482], ["Ga", 0.9618, 0.5738, 0.8368], ["O", 0.1269, 0.0278, 0.8587], ["N", 0.6275, 0.5163, 0.8608], ["O", 0.6645, 0.8317, 0.6138], ["O", 0.3046, 0.2814, 0.6589], ["N", 0.6574, 0.6205, 0.7253], ["O", 0.9935, 0.8637, 0.7081], ["O", 0.8903, 0.7263, 0.7637], ["O", 0.2966, 0.6207, 0.7117], ["O", 0.0176, 0.9989, 0.609], ["Ga", 0.6807, 0.569, 0.7637], ["Al", 0.1439, 0.4747, 0.6267], ["Ga", 0.3116, 0.0019, 0.672], ["Ga", 0.7231, 0.2991, 0.775], ["N", 0.854, 0.6686, 0.6128], ["Ga", 0.0028, 0.8344, 0.6286], ["O", 0.9866, 0.3533, 0.9086], ["O", 0.6738, 0.3532, 0.9656], ["N", 0.6723, 0.3189, 0.7089], ["Al", 0.4301, 0.37, 0.8601], ["N", 0.9081, 0.5799, 0.8751], ["N", 0.7297, 0.2162, 0.8107], ["O", 0.3749, 0.2479, 0.8879]]}, "definitions": "The barrier for holes is the channel's valence edge less the insulator's, and that for electrons is the insulator's conduction edge less the channel's. By our own rule, the glass's valence edge passes over one filled level for every 20 anions, which in oxides usually puts it 0.2 to 0.7 eV under the highest, and with nitrogen can put it further. Its conduction edge passes over up to as many empty levels that are spread over fewer than ten atoms.", "run_times": ["r²SCAN and HSE06 on the channel's crystal (8 atoms): 8 s on 16 vCPUs (Intel Xeon).", "melt, quench and vibrations of the glass with PET-MAD, 6 runs (129 atoms): 1,604 to 1,886 s each on 4 vCPUs (Intel Xeon).", "r²SCAN relaxation of the glass in the DFT code, 6 runs (129 atoms): 150 to 509 s each on 16 vCPUs (Intel Xeon).", "levels of the glass in the DFT code, once with HSE06 and twice with dielectric-dependent PBE0, 6 runs (129 atoms): 658 to 970 s each on 16 vCPUs (Intel Xeon).", "melt and quench of the insulator on the channel with PET-MAD, 10 runs (305 atoms): 667 to 1,533 s each on 16 vCPUs (AMD EPYC, Intel Xeon).", "r²SCAN relaxation of the stack in the DFT code, 10 runs (401 atoms): 176 to 958 s each on 16 vCPUs (Intel Xeon)."]}